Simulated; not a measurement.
{"formula": "Mn5Fe5Si6", "space_group": "Amm2", "property": "magnetic moments under pressure", "method": {"name": "r²SCAN, from cells of slightly less and more volume with the shape and atoms relaxed, at 0 K", "program": "dft", "known_error": "In our tests of r²SCAN on three strongly magnetic metals, the net moment's fall with pressure was within 12% of the measured one in two of them, but three times too small in YFe₂, and in 29 crystals whose d ln m/d ln V was 1 or more, another meta-GGA found no magnetic order in half, and typically differed by a factor of two in the rest."}, "notes": ["The remaining notes are on the crystal's structure and ground state.", "r²SCAN puts the magnetic metals Cr, Fe and Co too low in energy beside many of their compounds, so one that has been made can seem unstable, most of all where that element is among its competing phases.", "r²SCAN can give a metal moments that are too large, or that the real one lacks, and can choose the wrong order."], "caution": "Some of these results are doubtful; see the notes after them.", "values": {"log_moment_slope_with_log_volume": 0.96, "hydrostatic_bulk_modulus_GPa": 159}, "structure": {"cell": {"a": 4.766, "b": 12.017, "c": 6.709}, "sites": [["Mn", "2a", 0, 0, 0], ["Mn", "8f", 0.2496, 0.165, 0.2717], ["Fe", "2b", 0.5, 0, 0.5679], ["Fe", "4d", 0, 0.1266, 0.6441], ["Fe", "4e", 0.5, 0.1225, 0.8978], ["Si", "2a", 0, 0, 0.3781], ["Si", "2b", 0.5, 0, 0.1772], ["Si", "4d", 0, 0.1993, 0.9676], ["Si", "4e", 0.5, 0.2002, 0.5738]], "relaxed_in": "r²SCAN", "starting_structure": "a calculated one from the Alexandria database"}, "ground_state": {"method": "r²SCAN", "program": "dft", "energy_above_hull_meV_per_atom": 93, "magnetic_order": "ferromagnetic"}, "notes_on_the_results": {"notes": ["With 2% less and more volume (steps of 0.02 in ln V), and the shape and atoms relaxed, in the same magnetic order, the pressure changes by +3.36 and −3.02 GPa, which is a bulk modulus of 159 GPa. Each 1% of volume changes a by 0.35%, b by 0.38% and c by 0.27%.", "The integral of the spin density's size, which is 1.74 μB per atom, changes by −1.90% when squeezed and by +1.94% when stretched, so d ln m/d ln V is 0.96. The net moment changes by −0.413 and +0.433 μB per formula unit.", "Its elastic constants didn't settle whether the structure is mechanically stable, and these results are for it with its symmetry kept.", "The remaining notes are on the crystal's structure and ground state.", "Another structure of this formula, one from the Materials Project in space group Amm2 too but with its atoms arranged differently, lies 83 meV per atom below the crystal."]}, "run_times": {"this_property": ["r²SCAN relaxation in a fixed cell, 6 runs (16 atoms, 480 k-points, spin-polarised): from 44 s (2 steps) to 3.1 min (5 steps) on 16 vCPUs, summing to 12 min."]}}